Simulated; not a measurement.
{"formula": "GdB6", "space_group": "Pm-3m", "property": "the elastic constants, and the bulk, shear and Young's moduli", "method": {"name": "small strains, starting from the crystal as relaxed in r²SCAN+D3", "program": "our DFT code", "run_in": "r²SCAN+D3", "as_run": ["Our DFT code strained the relaxed crystal, in r²SCAN+D3."], "in_general": "The cell is strained slightly along each independent direction, its atoms are relaxed, and the elastic constants are read from the stresses, in the ground state's own method and magnetic order. The moduli are Hill's means for a dense polycrystal at 0 K. They say how a perfect crystal gives at first, and nothing of when it yields or breaks. Our DFT code, VASP or ABINIT gives the forces and stresses, and our own scripts fit the constants to them. Outside our DFT code they also relax the atoms, and they correct VASP's stress for its cutoff."}, "notes": ["Our DFT code strained the relaxed crystal, in r²SCAN+D3."], "caution": "Some of these results are doubtful; see the notes after them.", "values": {"bulk_modulus_in_GPa": 182, "shear_modulus_in_GPa": 105, "Young's_modulus_in_GPa": 265}, "structure": {"cell": {"a": 4.084}, "sites": [["Gd", "1a", 0, 0, 0], ["B", "6f", 0.1989, 0.5, 0.5]], "relaxed_in": "r²SCAN+D3", "starting_structure": "a measured one from the Crystallography Open Database"}, "notes_on_the_results": {"notes": ["Elastic constants in GPa (atoms relaxed under strains of about 2%, averaged over magnetic domains): C₁₁ = 500, C₁₂ = 23.6, C₄₄ = 56.6.", "A polycrystal, by Hill's mean: bulk modulus 182 GPa, shear modulus 105 GPa, Young's modulus 265 GPa, Poisson's ratio 0.26. The crystal is so anisotropic that the mean is only a rough guide, since Reuss's and Voigt's bounds put the shear modulus between 81.4 and 129 GPa."]}, "run_times": {"this_calculation": ["Our DFT code, r²SCAN+D3 relaxation in a fixed cell for the elastic constants, 5 runs (14 atoms, 2,448 k-points, spin-polarised): from 62 s (3 steps) to 6.6 min (5 steps) on 16 vCPUs, summing to 19 min."]}}